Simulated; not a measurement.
{"formula": "YNiPd", "space_group": "Imma", "property": "plasma frequency and Fermi velocity", "method": {"name": "r²SCAN", "program": "The DFT code and BoltzTraP2 26.3.1", "known_error": "In our tests on 28 metals, its plasma frequencies missed the measured ones by 13% in the median and were mostly too high, most of all in the magnets Fe and FeSn, at 1.7 and 2.6 times the measured."}, "notes": ["BoltzTraP2 interpolated the bands from 2197 irreducible k-points. The sums over the Fermi surface are at 300 K, without spin–orbit coupling. The plasma frequency is Drude's, unscreened. All electrons are taken to have one mean free path λ, which isn't calculated. Correlations that make electrons heavier are left out."], "structure": {"cell": {"a": 5.123, "b": 5.408, "c": 7.316}, "sites": [["Y", "4e", 0, 0.25, 0.618], ["Ni", "4c", 0.25, 0.25, 0.25], ["Pd", "4a", 0, 0, 0]], "relaxed_in": "r²SCAN", "starting_structure": "a calculated one from the Alexandria database"}, "values": {"plasma_frequency_eV": 3.26, "rms_fermi_velocity_1e5_m_per_s": 3.89, "resistivity_times_mean_free_path_1e-16_ohm_m2": 19.3, "lowest_plasma_frequency_eV": 3.23, "highest_plasma_frequency_eV": 3.27, "resistivity_times_mean_free_path_along_best_axis_1e-16_ohm_m2": 19.3, "resistivity_times_mean_free_path_along_worst_axis_1e-16_ohm_m2": 19.4}, "ground_state": {"method": "r²SCAN", "program": "dft", "energy_above_hull_meV_per_atom": 92, "magnetic_order": "none"}, "notes_on_the_results": {"notes": ["The plasma frequency is 3.27 eV along c, 3.27 along a and 3.23 along b, with a root mean square of 3.26. On their own k-mesh, these sums have 0.45 states per eV and atom at the Fermi level.", "The resistivity times λ is 19.3 × 10⁻¹⁶ Ω m² along a, 19.3 along c and 19.4 along b, with a harmonic mean of 19.3."]}, "run_times": {"this_property": ["r²SCAN single point with band energies (6 atoms, 8×8×8 k-mesh, bands at 125 k-points): 13 s on 4 vCPUs (Intel Xeon).", "r²SCAN single point with band energies, 7 runs (6 atoms, 8×8×8 k-mesh): from 8 s (bands at 320 k-points) to 14 s (bands at 1,098 k-points) on 16 vCPUs (AMD EPYC), summing to 76 s.", "BoltzTraP2, band interpolation and Boltzmann transport, 4 runs (6 atoms): from 6 s (6 bands, 125 irreducible k-points) to 37 s (7 bands, 2,197 irreducible k-points) on 4 vCPUs (AMD EPYC), summing to 58 s.", "Together these used 25 vCPU-minutes."]}}